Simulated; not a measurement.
{"compound": "Mg(C8H21N2Si)2", "formula": "C16H42MgN4Si2", "g_per_mol": 371.0, "ligands_with_charges_guessed_from_their_bond_lengths": {"C8H21N2Si": "CN(C)CCC[N-][Si](C)(C)C, bound by 2 N"}, "crystal": "The start is a measured structure (at 293 K, Rees Jr. et al., 2000, doi:10.1039/a909746e; COD 7110816). As it's used here, it's in P-1 and is made of molecules, with 4 C16H42MgN4Si2 in a primitive cell.", "method": "Plane-wave PAW DFT in VASP 6.6.1, at 520 eV, without spin–orbit coupling. rev-vdW-DF2 relaxed the crystal, with its cell and in its starting symmetry unless a mode at Γ proved clearly unstable, and the free molecule. r²SCAN-D4, r²SCAN+rVV10 and, in all but the dearest crystals, PBE0-D4 are single points on those structures. The compound is taken to stay this crystal and to evaporate whole: melting, other crystal forms, the loss of a ligand and decomposition weren't calculated, so a value doesn't show that it can be sublimed. Each molecule is in a cube that keeps it over 9 Å from its images, with a dipole correction. The crystal's k-mesh is 2×1×1 for its energies, in a primitive cell of 10.2×14.8×16.6 Å, and repeats over at least 10.5 Å for its relaxation. PBE0's exact exchange is cut off at 7 Å in both phases. No larger or smaller molecule was tried in the vapour. Its vibrations weren't calculated, so it has no vapour pressure, and the crystal's stability is untested.", "known_errors": ["In a check against measurements, rev-vdW-DF2 met our marks for enthalpies and temperatures, but missed our mark for changes between like compounds. They're mostly halides, carbonyls, cyclopentadienyls and β-diketonates, with no amide or alkoxide. Some vibrations, single points and gases' shapes were redone after its first scores.", "On 69 measured crystals the enthalpy's mean error was 13% in rev-vdW-DF2, 13% in r²SCAN-D4, 19% in r²SCAN+rVV10 and 11% in PBE0-D4, with biases of +8%, +3%, +17% and +3%. Part of that is the measurements', as two of one compound differ by 13% on average, in the 39 that have several. In rev-vdW-DF2 the change between 92 like pairs was off by 14 kJ/mol (81% of its mean size), with the right sign in 40 of the 53 changes of 10 kJ/mol or more.", "On 29, the kelvins at which a measured pressure is reached were off by 8%, 12%, 8% and 12%, in that order of methods, and the pressures by a mean 1.0, 1.6, 1.0 and 1.7 powers of ten. For the 16 metal-organics, hypothetical packings included, log10 of the calculated pressure over the measured one averaged +1.2, +1.9, +0.1 and +2.4, and 9 M(acac)3's entropies of sublimation were 12 to 20% too high, which r²SCAN+rVV10's high enthalpies offset.", "Hypothetical packings were off by 24% in 25 enthalpies and 15% in 6 temperatures, in rev-vdW-DF2. The worst temperature, ZrBr4's, was off by -44%.", "A second DFT program, our DFT code, repeated 44 early crystals' static energies on the same structures. It differed by a mean 1.5% in r²SCAN+rVV10, but was always lower in rev-vdW-DF2: by 4 to 7% for compounds with carbon, and by up to 18% for halides.", "In small crystals, 680 eV (six tested) or finer grids (five) moved the static energies by 0.6% at most. Another 3 Å on the least vacuum and the mesh's least repeat (eleven) moved them by up to 0.3%, or 2% in SbI3. A larger cell for the vibrations moved six crystals' entropies by up to 1.6%, and their lowest optical modes by up to 7%, but in 39 whose first cell had forces of over 0.04 eV/Å it moved the entropy by up to 6%, and in 17 of those a low mode by 10 to 58%. ", "For a random 30 early molecules of over 35 atoms, a longer search of the gas's shapes, from another seed, gained at most 0.6 kJ/mol (0.3% of the static energy). "], "spin": {"net_unpaired_electrons": "0", "about": "No other spin of the crystal's own molecule was calculated."}, "sublimation": [{"change": "Mg(C8H21N2Si)2, crystal → Mg(C8H21N2Si)2, gas", "static_energy_kJ_per_mol": {"rev-vdW-DF2": 126.9, "r²SCAN-D4": 112.1, "r²SCAN+rVV10": 127.8, "PBE0-D4": 106.5, "range": "21.3 kJ/mol, 18% of their mean size"}, "enthalpy_at_298_K_kJ_per_mol_guessed_as_2RT_less": {"rev-vdW-DF2": 121.9, "r²SCAN-D4": 107.2, "r²SCAN+rVV10": 122.8, "PBE0-D4": 101.5, "range": "21.3 kJ/mol, 19% of their mean size"}}], "parts_of_the_first_static_energy_kJ_per_mol": {"parting_the_rigid_molecules_in_rev-vdW-DF2": 133.9, "their_relaxing_in_the_gas_in_rev-vdW-DF2": -7.0, "the_D4_term_of_r²SCAN-D4": 76.3, "the_D4_term_of_PBE0-D4": 115.7}, "in_rev-vdW-DF2": {"mean_bonds_Å": {"measured": {"Mg–N": 2.086}, "relaxed_crystal": {"Mg–N": 2.097}, "gas": {"Mg–N": 2.104}}, "crystal": {"density_g_per_cm3": 1.057, "short_contacts_between_molecules_Å": {"H···H": 2.15, "C···H": 2.78, "C···C": 3.45}, "space_group": "P-1", "hall_symbol": "-P 1", "cell_Å_and_degrees": [10.183, 14.829, 16.647, 111.167, 93.534, 93.492], "fractional_sites": "Si 0.3259 0.8289 0.3301; Si 0.8805 0.6692 0.3150; Si 0.9225 0.2659 0.0856; Si 0.3490 0.2311 0.2340; Mg 0.1514 0.7489 0.4540; Mg 0.2417 0.2720 0.0619; N 0.3176 0.7758 0.4058; N 0.9580 0.7224 0.4171; N 0.2097 0.6239 0.4848; N 0.1383 0.8726 0.5744; N 0.0510 0.2302 0.0231; N 0.3531 0.3021 0.1725; N 0.3278 0.1554 0.9614; N 0.2843 0.4076 0.0385; C 0.4424 0.7487 0.4353; C 0.8675 0.7426 0.4854; C 0.4387 0.6453 0.4363; C 0.8871 0.8458 0.5539; C 0.1608 0.5400 0.4057; C 0.1445 0.6126 0.5578; C 0.1470 0.9559 0.5455; C 0.2509 0.8855 0.6385; C 0.3553 0.6263 0.5027; C 0.0130 0.8683 0.6149; C 0.4594 0.9337 0.3595; C 0.3612 0.7405 0.2200; C 0.1644 0.8813 0.3166; C 0.7673 0.7539 0.2889; C 0.7737 0.5536 0.2993; C 0.0048 0.6349 0.2315; C 0.0160 0.1820 0.9299; C 0.4601 0.3802 0.1990; C 0.0955 0.0955 0.8852; C 0.4264 0.4720 0.1825; C 0.3374 0.0768 0.9956; C 0.4624 0.1838 0.9459; C 0.1712 0.4641 0.0712; C 0.2883 0.3957 0.9468; C 0.2416 0.1203 0.8786; C 0.4101 0.4612 0.0876; C 0.8017 0.1611 0.0795; C 0.8167 0.3509 0.0531; C 0.9840 0.3294 0.2036; C 0.2083 0.1310 0.1917; C 0.5075 0.1708 0.2373; C 0.3285 0.3036 0.3518; H 0.4799 0.7994 0.5021; H 0.5230 0.7541 0.3947; H 0.8738 0.6913 0.5205; H 0.7621 0.7317 0.4590; H 0.5407 0.6315 0.4527; H 0.4083 0.5922 0.3706; H 0.8039 0.8569 0.5952; H 0.8811 0.8985 0.5212; H 0.2071 0.5452 0.3494; H 0.0534 0.5405 0.3944; H 0.1840 0.4711 0.4128; H 0.1668 0.5437 0.5655; H 0.0368 0.6122 0.5462; H 0.1795 0.6729 0.6184; H 0.0712 0.9441 0.4920; H 0.2447 0.9615 0.5220; H 0.1334 0.0245 0.5994; H 0.2522 0.9555 0.6936; H 0.3438 0.8848 0.6080; H 0.2446 0.8267 0.6640; H 0.3774 0.5564 0.5089; H 0.3832 0.6839 0.5667; H 0.0092 0.9385 0.6696; H 0.0187 0.8116 0.6432; H 0.4438 0.9920 0.4211; H 0.4584 0.9654 0.3087; H 0.5593 0.9108 0.3660; H 0.4580 0.7116 0.2234; H 0.3622 0.7758 0.1718; H 0.2851 0.6785 0.1962; H 0.0782 0.8430 0.3313; H 0.1453 0.8784 0.2497; H 0.1693 0.9582 0.3597; H 0.7085 0.7881 0.3438; H 0.6967 0.7173 0.2316; H 0.8262 0.8129 0.2782; H 0.8337 0.4999 0.3118; H 0.7280 0.5196 0.2322; H 0.6935 0.5664 0.3427; H 0.0380 0.6955 0.2120; H 0.0936 0.6099 0.2554; H 0.9606 0.5748 0.1729; H 0.0272 0.2332 0.8945; H 0.9100 0.1532 0.9147; H 0.5516 0.3564 0.1662; H 0.4928 0.4046 0.2693; H 0.0833 0.0420 0.9167; H 0.0510 0.0588 0.8178; H 0.3377 0.4994 0.2151; H 0.5076 0.5294 0.2138; H 0.3748 0.0126 0.9472; H 0.2403 0.0551 0.0112; H 0.4055 0.1030 0.0546; H 0.5248 0.2131 0.0076; H 0.4604 0.2390 0.9163; H 0.5072 0.1203 0.9013; H 0.1866 0.5381 0.0699; H 0.1583 0.4699 0.1378; H 0.0809 0.4260 0.0304; H 0.1977 0.3534 0.9092; H 0.3745 0.3578 0.9205; H 0.2955 0.4672 0.9394; H 0.2833 0.0556 0.8331; H 0.2504 0.1773 0.8507; H 0.4176 0.5341 0.0826; H 0.4917 0.4219 0.0540; H 0.7637 0.1178 0.0120; H 0.7158 0.1869 0.1161; H 0.8494 0.1121 0.1065; H 0.8717 0.4215 0.0648; H 0.7291 0.3653 0.0903; H 0.7814 0.3189 0.9837; H 0.8977 0.3505 0.2411; H 0.0377 0.2813 0.2287; H 0.0498 0.3959 0.2167; H 0.1403 0.1394 0.1411; H 0.1487 0.1300 0.2446; H 0.2457 0.0587 0.1645; H 0.5285 0.1203 0.1732; H 0.5022 0.1291 0.2804; H 0.5931 0.2257 0.2622; H 0.3927 0.3724 0.3764; H 0.3525 0.2628 0.3938; H 0.2255 0.3218 0.3595"}, "gas": {"Mg(C8H21N2Si)2": {"search": "The learned potential OrbMol-v2 relaxed 24 shaken starts, with any groups turned, and no other isomer tried. DFT relaxed the shape that it has in the crystal's start, and the potential's lowest. They ended within 0.3 kJ/mol.", "ligand_atoms_at_bonding_distance": "Mg has 4 N", "dipole_D": 6.11, "structure_Å": "Si 1.521 1.875 1.769; Si 1.721 -1.729 -1.734; Mg -0.513 -0.023 -0.006; N 0.075 0.957 1.629; N 0.196 -0.945 -1.626; N -1.722 -1.567 1.020; N -1.833 1.407 -1.058; C -0.766 0.945 2.825; C -0.617 -1.007 -2.840; C -1.269 -0.439 3.261; C -1.233 0.327 -3.288; C -0.762 -2.672 1.232; C -2.818 -2.070 0.173; C -0.972 2.594 -1.250; C -2.988 1.809 -0.235; C -2.274 -1.099 2.319; C -2.313 0.892 -2.368; C 1.206 3.642 2.384; C 2.749 1.111 2.993; C 2.354 2.012 0.073; C 2.902 -0.857 -2.932; C 1.579 -3.517 -2.354; C 2.525 -1.792 -0.021; H -1.672 1.592 2.710; H -0.242 1.370 3.709; H -1.464 -1.733 -2.743; H -0.038 -1.383 -3.712; H -1.785 -0.329 4.233; H -0.406 -1.102 3.443; H -1.716 0.172 -4.271; H -0.429 1.064 -3.452; H 0.106 -2.317 1.801; H -0.413 -3.027 0.252; H -1.242 -3.506 1.782; H -3.333 -2.927 0.652; H -2.412 -2.394 -0.796; H -3.559 -1.275 0.004; H -0.063 2.319 -1.800; H -0.677 2.978 -0.264; H -1.513 3.382 -1.812; H -3.567 2.617 -0.726; H -2.633 2.167 0.741; H -3.658 0.951 -0.082; H -2.757 -1.964 2.823; H -3.077 -0.374 2.089; H -2.861 1.712 -2.884; H -3.052 0.099 -2.155; H 0.522 4.186 1.711; H 2.146 4.218 2.438; H 0.758 3.654 3.391; H 2.279 0.952 3.979; H 3.629 1.759 3.150; H 3.109 0.132 2.637; H 2.147 1.148 -0.580; H 3.448 2.080 0.185; H 2.024 2.917 -0.461; H 3.839 -1.423 -3.069; H 3.165 0.150 -2.569; H 2.441 -0.739 -3.928; H 0.932 -4.121 -1.696; H 2.567 -4.006 -2.387; H 1.156 -3.568 -3.371; H 2.229 -0.952 0.627; H 2.267 -2.725 0.508; H 3.624 -1.762 -0.108"}}}, "run_times": ["r²SCAN single point on a molecule, to choose its spin, in VASP (65 atoms): 81 s on 16 vCPUs (AMD EPYC).", "rev-vdW-DF2 relaxation of a crystal and its cell in VASP (260 atoms): 2,359 s on 32 vCPUs (AMD EPYC).", "single points on a crystal, up to r²SCAN+rVV10, in VASP (260 atoms): 426 s on 32 vCPUs (Intel Xeon).", "single points on a crystal, up to PBE0, in VASP (260 atoms): 1,902 s on 32 vCPUs (AMD EPYC).", "rev-vdW-DF2 single point on a molecule in its crystal's shape, in VASP, 2 runs (65 atoms): 153 to 199 s each on 16 vCPUs (AMD EPYC, Intel Xeon).", "a search of a molecule's shapes, with the learned potential OrbMol-v2 (65 atoms): 147 s on 8 vCPUs (Intel Xeon).", "rev-vdW-DF2 relaxation of a molecule in VASP, 2 runs (65 atoms): 250 to 1,633 s each on 16 vCPUs (AMD EPYC).", "single points on a molecule, up to r²SCAN+rVV10, in VASP (65 atoms): 557 s on 16 vCPUs (AMD EPYC).", "single points on a molecule, up to PBE0, in VASP (65 atoms): 295 s on 16 vCPUs (AMD EPYC)."]}